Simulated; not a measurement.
{"formula": "MgZnS2", "space_group": "P-4m2", "property": "point defect", "of": {"defect": "Mn on Mg's site"}, "method": {"name": "r²SCAN supercell at one k-point, searched from several starting structures in PBEsol, corrected for its size, and set against HSE06's band edges", "program": "VASP 6.6.1, with our DFT code for the band edges and the permittivity, and pydefect 0.10.1 for the correction", "known_error": "Twenty-nine levels of Ti to Cu, nearly all in tetrahedral semiconductors, were 0.2 eV from measured ones on average, but both in gaps of over 3.5 eV were 0.8 too high; formation energies were 0.5 eV off for Schottky and Frenkel pairs, nearly all in halides, and a like calculation of neutral oxygen vacancies was 0.8 eV off."}, "notes": ["Charges from +3 to −3 were calculated, in a supercell of 48 atoms whose images lie 10.3 Å apart. There, at one mean-value k-point, away from Γ, VASP relaxed 33 defect structures with PBEsol, and then, with r²SCAN, the best at each charge that the defect held. A relaxation stops, often at its first step in the second functional, once it is predicted to gain under 4 meV more in the first or 8 meV in the second, and that gain is counted. One that runs out of steps may have up to 50 meV left. The size correction (after Kumagai and Oba) uses a static permittivity of 7.2 to 7.5 by axis.", "Where Mn has a partly filled d or f shell, its levels are less sure, since r²SCAN misplaces such a shell.", "The remaining notes are on the crystal's structure and ground state.", "The gap in r²SCAN is typically 20 to 30% too narrow, by our tests."], "caution": "Some of these results are doubtful; see the notes after them.", "values": {"host_band_gap_eV": 3.81, "stable_charges": [1, 0], "transition_levels": [{"charges": "+1/0", "above_valence_band_eV": 0.55, "below_conduction_band_eV": 3.26}], "formation_energy_with_fermi_level_at_valence_band_top_eV": {"+3": 0.06, "+2": -0.53, "+1": -0.54, "0": 0.01, "-1": 4.49}, "formation_energy_with_fermi_level_in_mid_gap_eV": 0.01, "growth_for_these_energies": {"favours_the_defect": "most", "chemical_potentials_from_elements_at_0_K_eV": {"Mn": -0.31, "Mg": -1.42}, "in_equilibrium_with": ["the phases into which the crystal would decompose, in its place", "solid MgS from the Materials Project", "solid MnS from the Materials Project"]}, "unpaired_electrons": {"+1": 4, "0": 5}, "capture_of_a_carrier": {"charge_before": 1, "captures": "electron", "zero_phonon_line_eV": 3.26, "relaxation_energy_eV": 0.4, "mean_phonon_energy_meV": 35, "huang_rhys_factor": null, "classical_barrier_to_nonradiative_capture_eV": null, "emission_peak_if_radiative_eV": 2.85, "emission_width_at_300_K_eV": 0.36}}, "structure": {"cell": {"a": 3.901, "c": 5.545}, "sites": [["Mg", "1a", 0, 0, 0], ["Zn", "1c", 0.5, 0.5, 0.5], ["S", "2g", 0, 0.5, 0.2626]], "relaxed_in": "r²SCAN", "starting_structure": "a calculated one from the Materials Project"}, "ground_state": {"method": "r²SCAN", "program": "our DFT code", "energy_above_hull_meV_per_atom": 31, "magnetic_order": "none"}, "notes_on_the_results": {"notes": ["Aligned by the mean electrostatic potential, HSE06's valence-band top lies 0.46 eV below r²SCAN's, and its conduction-band bottom 0.13 eV above r²SCAN's, whose gap is 3.22 eV with the supercell's settings. Unless it is said below, a deep level stays put while those edges move, so its depth changes by that edge's shift.", "At a charge of +1, with four unpaired electrons and 94% of the atoms' spin on one Mn, it has 4 S at 2.35 Å, where Mg had 4 S at 2.43 Å. At a charge of 0, with five unpaired electrons and 97% of the atoms' spin on one Mn, it has 4 S at 2.43 Å, where Mg had 4 S at 2.43 Å.", "These energies put the crystal 31 meV per atom above its competing phases of other formulas, so it is taken as level with them, which narrows the chemical potentials' range or fixes them.", "At a charge of +1 the defect can capture an electron from the conduction-band bottom, which frees 3.26 eV. The atoms then move, by 2.0 amu^½ Å in mass-weighted distance, and give 0.40 eV to phonons, so the emission peaks at 2.85 eV. Of that relaxation, 0.15 eV is the correction for the cell's size, mostly for the ions' polarisation beyond it. The motion and its forces are only those within the cell. By the forces that set off that motion, the phonons' mean energy is 35 meV. That makes the band 0.28 eV wide at half its height in the cold, and 0.36 eV at 300 K. The classical barrier to capture and the Huang–Rhys factor are too sensitive to the small forces that were left on the initial structure to be given. Any error in HSE06's gap passes into these energies. Stiff modes rule the phonons' mean energy, so a Huang–Rhys factor made from it would be a lower bound. This isn't the light of a transition within Mn's own d or f shells, which wasn't calculated. In our tests in GaN, this method's emission peaks were 0.15 to 0.9 eV too low.", "With the Fermi level at the valence-band top, the formation energy is 17.21 eV at a charge of −3. By these runs that charge is never stable, and in a larger cell the defect may not keep it.", "Elemental Mn is taken as antiferromagnetic, body-centred cubic δ-Mn. That came out below α-Mn, the real form at room temperature, in the collinear magnetic orders that we calculated. With the Fermi level less than 0.54 eV above the valence-band top its energy is below zero, so it would form until it had pushed the Fermi level back.", "The size correction reaches 2.1 eV, so the energy at a charge of +3 is less sure. Only the nearest neighbours are listed, so longer bonds may be left out. HSE06 often makes so wide a gap too narrow, by a few tenths of an eV or, in the widest, by over 2 eV, so levels may lie further from one edge or both than is given, and one just inside the true gap may be missed. The edges' error also passes into the formation energies of charged states, and of those with a shallow or localised carrier."]}, "run_times": {"this_property": ["Our DFT code, r²SCAN single point (4 atoms, 96 k-points): 4 s on 4 vCPUs (AMD EPYC).", "Our DFT code, HSE06 single point (4 atoms, 64 k-points): 4 s on 16 vCPUs (AMD EPYC).", "Our DFT code, r²SCAN single point with band energies (4 atoms, 216 k-points, bands at 4 k-points): 5 s on 4 vCPUs (Intel Xeon 6975P-C).", "Our DFT code, r²SCAN DFPT Γ-point phonons, permittivity and Born charges with their ground state (4 atoms, 96 k-points, further k-points of its own for the field's response): 24 s on 4 vCPUs (Intel Xeon 6975P-C).", "pydefect, finite-size charge corrections, 38 runs: 2 to 3 s each on 4 vCPUs, summing to 78 s.", "Its runs, timed or not, include those on the perfect crystal, and any on an element, but not those behind its hull of competing phases."]}}